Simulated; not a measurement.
{"material": "amorphous SiO₂/largely crystalline HfO₂ with an oxide layer of 50% Hg and 50% Mo", "family": "dipole layers between amorphous silica and largely crystalline hafnia", "design": {"dopant": "Mo", "codopant": "Hg", "share": 50}, "added_cations_1e14_per_cm2": {"Hg": 3.63, "Mo": 3.63}, "method": "Learned potentials made this structure. NEP89 quenched the two films, and PET-MAD relaxed them, and then, with every mass set to 25 u, melted the middle of the stack at 5000 K, held it at 3200 K for 4.5 ps, cooled it to 1400 K in 9 ps and then to 100 K, and relaxed it. r²SCAN at 500 eV (PAW, Γ point, dipole correction) then relaxed it for up to 12 steps, towards 0.12 eV/Å. Atoms tagged 0 stayed where the potentials put them, and those tagged 2 moved as one body. The undoped stacks' and crystalline oxides' values were calculated beforehand in the DFT code, with the same PAW files. A threshold shift is the vacuum step of a blank, which is the same stack with a layer of HfO₂, less this stack's.", "check_against_measurements": "This method missed its check: for six elements, differences between mean shifts were 0.32 V off, where 0.25 was allowed and predicting no change gives 0.44. That supports a large change's direction, and not its size. The other quantities are unchecked. No measured shift was compared for Hg. No measured shift was compared for Mo.", "limits": "There is no silicon channel, gate metal or fixed charge, and the layer was put at the interface by hand. The potentials have no explicit long-range electrostatics. PET-MAD's energies favour large dipoles more than r²SCAN's do, so it probably exaggerates differences between layers. The slab's free faces can set its gap. The melt's height is fixed by an assumed volume for each oxide, which the added thickness mostly repeats.", "note": "This is one small glass. Its step scatters from glass to glass by 0.6 to 1.2 V, depending on the layer, so only the mean of many is a prediction. A state's shares are as the DFT code divides it among the atoms, and another division would give other shares.", "zero_of_the_shifts": "The blank only adds HfO₂ to HfO₂, which should shift nothing, yet its vacuum step lies 0.26 ± 0.05 V from that of the stack with no layer, for an unknown cause. So the zero of these shifts is unsure by about that much, and those from the blank were mostly more negative than the measured ones.", "threshold_shift_of_all_cells_V": {"mean": -0.669, "standard_error": 0.073, "cells": 98, "mean_from_the_stack_with_no_layer": -0.416}, "left_out_of_the_mean_because": "the gap was under 0.2 eV", "r2SCAN": {"vacuum_step_hafnia_less_silica_eV": -0.884, "slab_gap_eV": 0.051, "highest_filled_state_shares": {"Si": 0.0, "O": 0.54, "Hf": 0.02, "Mo": 0.06, "Hg": 0.39}, "lowest_empty_state_shares": {"Si": 0.0, "O": 0.61, "Hf": 0.02, "Mo": 0.04, "Hg": 0.32}, "threshold_shift_V": -0.982, "largest_force_left_eV_per_angstrom": 0.751, "dopants": {"Hg": {"effective_coordination_number": 2.87, "oxygen_bond_angstrom": 2.196, "share_of_its_oxygens_on_Si": 0.17, "share_of_its_oxygens_on_Hf": 0.5}, "Mo": {"effective_coordination_number": 4.33, "oxygen_bond_angstrom": 1.812, "share_of_its_oxygens_on_Si": 0.0, "share_of_its_oxygens_on_Hf": 0.56}}, "Si_O_Si_bridges": 46, "oxygens_on_one_Si": 4, "O_O_bonds": 0}, "structure_from_the_learned_potentials": {"cell_angstrom": [10.5, 10.5, 30.0], "elements": "Si O O O O Si O Si O O O O O O O O Si O O O O Si Si O Si Si Si Si O O O O O O O O O Si O O O Si Si O O O Si O Si Si Si Si O O Si O O O O O O O Si Si O O Si Si O Si O O O O O O O Hf O O O O O O Hf Hf Hf Hf Hf Hf Hf O O Hf Hf Hf Hf Hf Hf Hf Hf Hf Hf O O O O O Hf O O O Hf O O Hf O O O O O O O O O O O O O Hf O O Hf O O O O O Hf O O O O O Mo O Mo O O O O O O O Hg O O Mo O O O O Hg Hg Mo Hg O O", "tags": "000001100110010111111111100010001000000110111110011101001001010011111110221112121112121112222121111112212212211121221112221222122211222211122112111111111111111111111111", "positions_angstrom": [[9.438, 1.567, 7.31], [3.667, 6.087, 7.469], [10.252, 8.343, 5.689], [7.912, 2.169, 7.463], [0.241, 3.894, 8.591], [0.934, 7.576, 11.846], [3.822, 10.461, 13.621], [0.986, 3.529, 7.218], [6.335, 0.138, 7.224], [6.746, 6.33, 11.508], [6.984, 1.028, 11.424], [3.45, 8.221, 8.993], [4.907, 9.695, 5.332], [1.137, 2.139, 10.763], [9.073, 8.654, 8.189], [0.668, 3.662, 12.986], [10.385, 4.948, 12.398], [4.393, 0.718, 11.148], [0.275, 4.964, 10.825], [7.99, 2.237, 13.508], [2.514, 7.344, 11.642], [6.532, 7.621, 10.46], [6.757, 2.245, 12.498], [0.384, 6.415, 12.848], [9.814, 4.803, 9.553], [6.342, 1.71, 7.58], [2.511, 9.424, 8.402], [1.383, 8.343, 5.893], [0.608, 8.893, 12.775], [2.467, 2.821, 7.34], [5.47, 8.047, 7.273], [5.261, 2.635, 6.763], [6.564, 3.712, 11.838], [9.355, 0.16, 6.529], [1.267, 4.969, 6.544], [10.402, 2.577, 6.454], [9.43, 6.233, 8.929], [3.481, 10.419, 5.744], [10.253, 1.352, 8.704], [1.79, 10.342, 9.504], [5.581, 6.783, 9.417], [2.72, 5.62, 6.223], [4.105, 1.236, 12.692], [8.33, 4.361, 10.096], [5.9, 1.416, 9.154], [7.492, 0.346, 15.423], [1.385, 2.338, 12.374], [7.583, 8.795, 5.944], [6.082, 9.27, 6.409], [5.835, 0.399, 10.461], [8.553, 1.029, 14.438], [9.392, 7.733, 9.469], [2.229, 6.995, 5.459], [10.095, 0.026, 10.955], [9.071, 9.065, 6.6], [2.196, 9.582, 5.174], [0.832, 0.979, 13.044], [1.453, 8.596, 7.499], [3.56, 4.339, 5.556], [8.089, 8.008, 10.347], [3.37, 10.364, 7.385], [0.199, 7.863, 10.413], [4.518, 7.212, 8.282], [3.714, 2.834, 6.243], [8.997, 10.312, 13.399], [4.309, 4.343, 19.391], [10.342, 10.306, 12.55], [7.576, 4.903, 11.481], [2.962, 2.382, 12.626], [0.585, 0.842, 9.966], [5.922, 9.203, 10.479], [3.457, 1.497, 5.313], [0.305, 9.838, 22.799], [3.809, 2.064, 23.008], [5.768, 6.108, 21.232], [1.998, 0.493, 21.033], [3.891, 7.512, 19.975], [7.308, 0.592, 24.388], [5.808, 3.351, 21.26], [7.304, 9.838, 22.801], [1.794, 5.794, 20.48], [7.153, 6.271, 18.89], [0.186, 8.405, 19.02], [5.556, 6.999, 24.819], [7.222, 4.878, 20.734], [3.807, 0.591, 24.387], [8.762, 2.188, 19.499], [7.412, 10.006, 20.714], [0.349, 1.1, 16.795], [2.056, 8.43, 23.284], [9.057, 3.183, 23.304], [9.054, 4.557, 24.773], [2.057, 1.742, 24.823], [8.1, 9.816, 17.006], [5.556, 8.429, 23.284], [0.376, 9.857, 20.546], [2.072, 2.0, 19.739], [5.417, 2.633, 19.375], [8.978, 7.412, 19.287], [3.905, 5.636, 20.779], [3.68, 9.629, 20.586], [7.305, 5.849, 24.398], [3.806, 5.849, 24.398], [1.968, 8.609, 21.2], [9.055, 6.998, 24.819], [5.555, 9.803, 24.751], [7.335, 3.597, 19.101], [2.054, 4.557, 24.772], [5.557, 3.181, 23.304], [0.407, 3.276, 16.697], [3.632, 9.48, 18.374], [2.726, 2.676, 17.9], [0.306, 5.848, 24.397], [9.038, 8.591, 21.094], [3.804, 4.589, 22.819], [0.307, 0.592, 24.387], [8.932, 3.413, 21.223], [6.755, 5.622, 16.073], [4.84, 7.109, 17.372], [0.305, 4.59, 22.817], [5.556, 4.557, 24.772], [7.306, 4.591, 22.818], [9.242, 0.632, 20.729], [0.306, 2.067, 23.008], [9.059, 9.802, 24.752], [2.055, 6.998, 24.817], [0.169, 3.101, 19.337], [3.806, 7.312, 23.002], [0.305, 7.312, 23.0], [9.056, 8.428, 23.284], [6.292, 8.737, 16.518], [9.071, 5.926, 20.686], [2.058, 3.181, 23.304], [9.057, 1.741, 24.826], [7.306, 7.312, 23.001], [7.308, 2.067, 23.009], [3.626, 3.158, 15.285], [6.887, 1.165, 19.802], [0.248, 4.621, 20.696], [5.559, 1.741, 24.826], [2.057, 9.804, 24.752], [3.112, 8.426, 15.762], [0.863, 0.58, 18.804], [3.801, 9.837, 22.799], [4.335, 9.065, 16.786], [8.903, 1.032, 17.803], [3.681, 2.002, 16.519], [5.58, 9.192, 21.127], [7.703, 9.093, 18.956], [5.396, 1.976, 13.297], [1.918, 3.328, 21.227], [8.431, 7.661, 17.097], [0.001, 5.829, 15.411], [4.049, 1.197, 19.86], [4.137, 5.756, 14.284], [9.818, 1.621, 15.185], [10.053, 9.698, 16.305], [0.522, 5.002, 16.933], [4.631, 0.192, 16.152], [8.779, 4.949, 12.584], [5.286, 2.294, 17.355], [2.151, 5.513, 17.181], [2.109, 7.344, 18.782], [10.485, 7.864, 15.58], [6.629, 6.845, 17.227], [3.387, 8.787, 12.704], [2.19, 0.873, 16.131], [10.106, 5.673, 18.334]]}, "structure_after_r2SCAN": {"cell_angstrom": [10.5, 10.5, 30.0], "elements": "Si O O O O Si O Si O O O O O O O O Si O O O O Si Si O Si Si Si Si O O O O O O O O O Si O O O Si Si O O O Si O Si Si Si Si O O Si O O O O O O O Si Si O O Si Si O Si O O O O O O O Hf O O O O O O Hf Hf Hf Hf Hf Hf Hf O O Hf Hf Hf Hf Hf Hf Hf Hf Hf Hf O O O O O Hf O O O Hf O O Hf O O O O O O O O O O O O O Hf O O Hf O O O O O Hf O O O O O Mo O Mo O O O O O O O Hg O O Mo O O O O Hg Hg Mo Hg O O", "tags": "000001100110010111111111100010001000000110111110011101001001010011111110221112121112121112222121111112212212211121221112221222122211222211122112111111111111111111111111", "positions_angstrom": [[9.438, 1.567, 7.31], [3.667, 6.087, 7.469], [10.252, 8.343, 5.689], [7.912, 2.169, 7.463], [0.241, 3.894, 8.591], [0.929, 7.646, 11.889], [3.818, 10.596, 13.762], [0.986, 3.529, 7.218], [6.335, 0.138, 7.224], [6.743, 6.354, 11.532], [6.992, 1.074, 11.536], [3.45, 8.221, 8.993], [4.907, 9.695, 5.332], [1.142, 2.128, 10.788], [9.073, 8.654, 8.189], [0.651, 3.69, 13.001], [10.419, 4.996, 12.395], [4.437, 0.773, 11.261], [0.289, 4.978, 10.823], [7.976, 2.218, 13.714], [2.522, 7.517, 11.688], [6.524, 7.65, 10.488], [6.799, 2.281, 12.631], [0.46, 6.431, 12.869], [9.821, 4.808, 9.557], [6.342, 1.71, 7.58], [2.511, 9.424, 8.402], [1.383, 8.343, 5.893], [0.562, 8.946, 12.809], [2.467, 2.821, 7.34], [5.47, 8.047, 7.273], [5.261, 2.635, 6.763], [6.642, 3.734, 11.942], [9.355, 0.16, 6.529], [1.267, 4.969, 6.544], [10.402, 2.577, 6.454], [9.43, 6.233, 8.929], [3.481, 10.419, 5.744], [10.253, 1.352, 8.704], [1.759, 10.324, 9.516], [5.58, 6.817, 9.436], [2.72, 5.62, 6.223], [4.119, 1.342, 12.782], [8.341, 4.382, 10.136], [5.943, 1.403, 9.186], [7.465, 0.298, 15.618], [1.38, 2.37, 12.392], [7.583, 8.795, 5.944], [6.082, 9.27, 6.409], [5.866, 0.443, 10.537], [8.552, 1.02, 14.655], [9.392, 7.733, 9.472], [2.229, 6.995, 5.459], [10.054, 0.092, 11.029], [9.071, 9.065, 6.6], [2.196, 9.582, 5.174], [0.816, 1.041, 13.115], [1.453, 8.596, 7.499], [3.56, 4.339, 5.556], [8.079, 8.012, 10.336], [3.37, 10.364, 7.385], [0.174, 7.87, 10.452], [4.518, 7.212, 8.282], [3.714, 2.834, 6.243], [9.038, 10.349, 13.594], [3.321, 3.885, 19.854], [10.316, 10.366, 12.628], [7.6, 4.944, 11.519], [2.957, 2.459, 12.655], [0.561, 0.84, 9.99], [5.931, 9.24, 10.555], [3.457, 1.497, 5.313], [-0.209, 10.035, 23.287], [3.295, 2.262, 23.495], [5.076, 6.09, 21.42], [1.537, 0.823, 21.553], [3.455, 7.148, 20.431], [6.794, 0.789, 24.876], [5.158, 3.587, 21.67], [6.79, 10.035, 23.289], [1.264, 5.997, 20.984], [6.768, 6.444, 19.332], [-0.236, 8.63, 19.57], [5.042, 7.196, 25.307], [6.756, 5.042, 21.181], [3.293, 0.788, 24.875], [8.306, 2.34, 19.933], [6.936, 10.133, 21.184], [0.056, 1.408, 17.321], [1.542, 8.626, 23.772], [8.543, 3.38, 23.791], [8.541, 4.754, 25.261], [1.544, 1.939, 25.311], [7.776, 10.045, 17.4], [5.043, 8.626, 23.771], [-0.068, 10.149, 21.061], [1.672, 2.284, 20.159], [4.958, 2.677, 19.804], [8.561, 7.636, 19.799], [3.22, 5.297, 21.259], [3.224, 9.948, 21.152], [6.792, 6.046, 24.886], [3.292, 6.046, 24.886], [1.553, 8.851, 21.627], [8.542, 7.195, 25.307], [5.041, 10.0, 25.238], [6.806, 3.742, 19.584], [1.54, 4.754, 25.26], [5.043, 3.378, 23.792], [-0.335, 3.578, 17.112], [3.286, 9.362, 18.961], [1.849, 2.448, 18.019], [-0.208, 6.045, 24.885], [8.536, 8.775, 21.592], [3.29, 4.786, 23.306], [-0.207, 0.789, 24.875], [8.411, 3.6, 21.669], [6.592, 5.747, 16.502], [4.542, 7.103, 17.659], [-0.209, 4.787, 23.305], [5.042, 4.754, 25.26], [6.793, 4.788, 23.305], [8.729, 0.825, 21.192], [-0.207, 2.264, 23.496], [8.545, 9.998, 25.24], [1.541, 7.195, 25.305], [-0.296, 3.31, 19.819], [3.292, 7.51, 23.49], [-0.209, 7.509, 23.488], [8.543, 8.625, 23.772], [5.95, 8.866, 17.028], [8.564, 6.113, 21.185], [1.544, 3.378, 23.792], [8.543, 1.938, 25.313], [6.792, 7.509, 23.489], [6.794, 2.264, 23.497], [3.12, 2.821, 15.437], [6.404, 1.285, 20.218], [-0.299, 4.795, 21.203], [5.045, 1.938, 25.314], [1.543, 10.001, 25.24], [2.743, 8.418, 16.313], [0.368, 0.785, 19.35], [3.288, 10.034, 23.287], [3.975, 9.005, 17.338], [8.47, 1.321, 18.171], [3.133, 1.768, 16.802], [5.083, 9.312, 21.578], [7.315, 9.286, 19.406], [5.399, 2.084, 13.398], [1.48, 3.618, 21.708], [8.115, 7.855, 17.532], [-0.052, 6.201, 15.915], [3.594, 1.229, 20.25], [3.438, 5.216, 16.01], [9.757, 1.61, 15.505], [9.755, 9.927, 17.023], [0.091, 5.233, 17.44], [4.294, 0.182, 16.702], [8.816, 5.027, 12.6], [4.501, 2.487, 17.818], [1.764, 5.386, 17.88], [1.625, 7.585, 19.48], [10.407, 8.212, 16.251], [6.412, 6.986, 17.626], [3.302, 8.994, 12.755], [1.742, 0.566, 16.473], [9.69, 5.948, 18.84]]}, "run_times": ["melt and quench of 2 cells with the learned potential PET-MAD, 64 runs (168 atoms): 3,523 to 6,731 s each on 4 vCPUs (AMD EPYC, Intel Xeon).", "r²SCAN relaxation, 121 runs (168 atoms): 166 to 1,417 s each on 16 vCPUs (AMD EPYC, Intel Xeon).", "HSE06 single point, 3 runs (168 atoms): 482 to 1,076 s each on 16 vCPUs (AMD EPYC, Intel Xeon)."]}